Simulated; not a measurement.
{"formula": "MgSiO3", "space_group": "Pbca", "property": "pair of antisites", "of": {"defect": "Mg and Si on each other's sites", "charge": 0}, "method": {"name": "r²SCAN supercell, relaxed in a fixed cell", "program": "dft", "known_error": "It wasn't checked against measurement; in our tests larger cells changed it by up to 0.52 eV, and may change it by more where the two atoms aren't neighbours or leave their sites."}, "notes": ["Two nearby atoms of unlike elements, from among Mg and Si, were exchanged in a supercell of 160 atoms that repeats every 10.2 Å, and all atoms were relaxed in the fixed cell.", "Only the neutral defect was calculated, though in a crystal with a gap a charged one may cost less.", "An element's sites are numbered in the order in which the structure lists them.", "The remaining notes are on the crystal's structure and ground state.", "The gap in r²SCAN is typically 20 to 30% too narrow, by our tests."], "values": {"energy_to_exchange_two_nearby_atoms_eV": 3.25}, "structure": {"cell": {"a": 5.174, "b": 18.238, "c": 8.811}, "sites": [["Mg", "8c", 0.1359, 0.1241, 0.1543], ["Mg", "8c", 0.143, 0.1232, 0.5128], ["Si", "8c", 0.0497, 0.7284, 0.6582], ["Si", "8c", 0.2004, 0.0265, 0.8373], ["O", "8c", 0.0327, 0.6833, 0.1596], ["O", "8c", 0.0412, 0.6889, 0.4973], ["O", "8c", 0.1062, 0.5525, 0.6939], ["O", "8c", 0.1674, 0.1969, 0.7213], ["O", "8c", 0.1882, 0.5674, 0.9827], ["O", "8c", 0.1987, 0.5623, 0.3402]], "relaxed_in": "r²SCAN", "starting_structure": "a measured one from the Crystallography Open Database"}, "ground_state": {"method": "r²SCAN", "program": "dft", "energy_above_hull_meV_per_atom": 0, "magnetic_order": "none"}, "notes_on_the_results": {"notes": ["The cheapest pair is Mg2–Si2 (3.18 Å), whose exchange takes 3.25 eV.", "The mean distance to the atoms that were nearest to each site goes from 2.04 to 1.65 Å with Si on Mg2's site (4 O) and from 1.64 to 1.92 Å with Mg on Si2's site (4 O). The distances that shorten by 0.4 Å or more, to under 3.6 Å, are 1 O–Si from 1.99 to 1.56 Å, 2 Mg–O from 2.43 to 2.02 Å, 2 O–Si from 3.72 to 3.23 Å and 1 O–O from 4.02 to 3.04 Å.", "The crystal's gap in r²SCAN is 5.69 eV, and the swap leaves 6.0 electrons in it, about 0.5 eV above the valence band. Further filled levels lie up to about 0.2 eV above the valence band.", "A learned potential (PET-OMat) gave DFT its first guesses, and found no other low minimum by pushing the atoms around this pair, leaving aside any in which it goes back. Also relaxed: Mg1–Si2 (3.33 Å), 0.02 eV higher; Mg1–Si2 (3.25 Å), 0.43 eV higher; Mg1–Si2 (3.30 Å), 0.44 eV higher; Mg1–Si1 (3.48 Å), 0.72 eV higher; Mg2–Si1 (2.80 Å), 0.81 eV higher; Mg2–Si2 (3.24 Å), 0.82 eV higher. Further pairs were relaxed only with that potential, which puts Mg1–Si1 (3.15 Å), Mg2–Si2 (3.63 Å) and Mg2–Si2 (3.37 Å) higher, though it can misrank them, but can't rule out Mg1–Si1 (3.30 Å)."]}, "run_times": {"this_property": ["Choice of a supercell: 2 s on 16 vCPUs (AMD EPYC).", "The learned potential PET-OMat, relaxations of a supercell with an antisite pair (160 atoms, 11 defect positions): 5.6 min on 16 vCPUs (AMD EPYC).", "r²SCAN relaxation in a fixed cell, 8 runs (160 atoms, 4 k-points): from 48 s (5 steps) to 74 s (9 steps) on 16 vCPUs (AMD EPYC), summing to 7.6 min.", "r²SCAN single point, 17 runs: from 24 s (80 atoms, 32 k-points) to 2.0 min (160 atoms, 16 k-points) on 16 vCPUs (AMD EPYC), summing to 19 min.", "r²SCAN single point (80 atoms, 8 k-points): 26 s on 4 vCPUs (AMD EPYC).", "Together these used 8.6 vCPU-hours.", "Its runs, timed or not, include those on the perfect crystal."]}}